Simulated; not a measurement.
{"formula": "K2LiMnH6", "space_group": "P-3m1", "property": "refractive index and optical absorption", "method": {"name": "r²SCAN by independent particles, moved to HSE06's gap, without excitons, local fields, phonons or spin–orbit coupling", "program": "dft", "known_error": "We have no test on magnets, and in our tests on 54 other crystals with direct gaps over 1.2 eV, it missed the refractive index measured below the gap by 3% on average."}, "notes": ["The onsets share the error of HSE06's gap. In our tests on 44 magnetic insulators of 3d metals, HSE06 missed the measured gap, mostly an edge of absorption, by 0.7 eV on average, and was usually too wide.", "The remaining notes are on the crystal's structure and ground state.", "r²SCAN can choose the wrong magnetic order, or give one to a crystal that really has none."], "caution": "Some of these results are doubtful; see the notes after them.", "structure": {"cell": {"a": 5.662, "c": 4.844}, "sites": [["K", "2d", "1/3", "2/3", 0.2703], ["Li", "1a", 0, 0, 0], ["Mn", "1b", 0, 0, 0.5], ["H", "6i", 0.1367, 0.8633, 0.7043]], "relaxed_in": "r²SCAN", "starting_structure": "a calculated one from the Alexandria database"}, "values": {"refractive_index_at_long_wavelengths": 1.65, "electronic_permittivity": 2.73, "refractive_index_at_589_nm": 1.68, "refractive_index_at_589_nm_by_polarisation": {"across c": 1.67, "along c": 1.71}, "birefringence_at_long_wavelengths": 0.041, "birefringence_at_589_nm": 0.043, "abbe_number": 25, "onset_of_direct_absorption_at_1_per_μm_eV": 2.93, "onset_above_band_gap_eV": 0.14, "onset_of_direct_absorption_at_10_per_μm_eV": 5.89, "direct_absorption_at_589_nm_per_μm": 0, "efficiency_of_an_ideal_solar_cell_0.5_μm_thick_by_direct_absorption_percent": 3.2}, "ground_state": {"method": "r²SCAN", "program": "dft", "energy_above_hull_meV_per_atom": 0, "magnetic_order": "ferromagnetic", "kind_of_order_is_decided_in_this_method": false}, "notes_on_the_results": {"notes": ["Every transition is moved up by 2.06 eV, which makes the least direct gap 2.87 eV, as in HSE06. The band gap in HSE06 is 2.79 eV, and without a phonon or the flip of a spin nothing is absorbed between the two.", "The transition across r²SCAN's least direct gap, at L, is forbidden or nearly so: its Kane energy 2|p|²/m is under 0.01 eV. No transition at that point up to 3.0 eV higher has a mean Kane energy of 1 eV.", "Some polarisation reaches 1 per μm at 2.91 eV, but from 3.41 to 5.51 eV none does, and only at 5.83 eV do they all. By axis, it is first reached at 2.91 eV across c and 5.83 eV along c. In between, the strongest absorption falls back to 0.00 per μm, at 3.68 eV.", "Up to 10 eV, the mean ε₂, smoothed by 0.1 eV, has peaks of 1.4 at 6.1 eV, 3.9 at 7.2 eV, 4.4 at 7.7 eV and 2.3 at 9.5 eV.", "Sunlight (AM1.5G) offers 3.2 mA/cm² above the band gap of 2.79 eV, of which a film 500 nm thick on a mirror, with no reflection at its front, absorbs 1.4 by direct transitions. With only the radiative loss of a perfect absorber with that gap, a film's efficiency would be 3.2%. That is as uncertain as the absorption near the edge.", "The shift exceeds the gap that it corrects, so the strength of the absorption near the edge is uncertain. Where that absorption is strong, the index is uncertain too, even at long wavelengths. In a magnet one shift for all transitions is crude, and those within an ion's own shell, which colour many such crystals, are missing.", "A weaker band lies below the main absorption, and the onset at 1 per μm may be either's.", "The remaining notes are on the crystal's structure and ground state.", "The magnetic order is undecided, since the lowest states are too close to rank with confidence.", "The gap depends on the order: in r²SCAN and on the same k-points, another state, with opposed spins and no net moment, has a gap that is 0.06 eV wider.", "Without a U, the gap in r²SCAN of a compound with moments on an open d shell can be several times too narrow."]}, "run_times": {"this_property": ["HSE06 single point with band energies (10 atoms, 80 k-points, bands at 4 k-points, spin-polarised): 12 s on 16 vCPUs (AMD EPYC).", "r²SCAN single point with independent-particle optics (10 atoms, 384 k-points, 57 bands, k·p interpolation between the k-points, spin-polarised): 63 s on 4 vCPUs (Intel Xeon).", "r²SCAN single point with independent-particle optics (10 atoms, 384 k-points, 1 k-point for the optics, 19 empty bands, spin-polarised): 44 s on 4 vCPUs (Intel Xeon).", "Together these used 10 vCPU-minutes."]}}